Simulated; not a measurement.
{"formula": "BaSe2", "space_group": "C2/c", "property": "surface energy and band edges", "of": {"face": "(1 1 1)", "termination": "Se, with Ba at 0.23 Å, Se at 0.46 Å and Se at 0.84 Å beneath it as cut"}, "method": {"name": "r²SCAN+rVV10 on a slab, with HSE06 for the band edges that are marked so", "program": "dft", "known_error": "In our tests on ten faces, ionisation energies were on average 0.4 eV off in HSE06 and 0.8 in r²SCAN, and up to 1.1 and 1.7 too low (MgO), and seven faces' affinities 0.3 and 0.4 eV off on average, and up to 0.9 and 1.2; the surface energy is untested."}, "notes": ["The band edges are the crystal's own, and leave out the face's states in the gap.", "The cut breaks 10.5 Ba–Se (3.26 to 3.37 Å) bonds per nm², for the two new faces together.", "The slab is bare and stoichiometric. A learned potential (PET-OMat) chose its cut and starting positions, from which r²SCAN+rVV10 relaxed it, with its middle held. A reconstruction may have been missed."], "caution": "Some of these results are doubtful; see the notes after them.", "values": {"surface_energy_J_per_m2": 0.44, "ionisation_energy_eV": 4.72, "electron_affinity_eV": 3.7, "ionisation_energy_hse06_eV": 5.05, "electron_affinity_hse06_eV": 3.41, "gap_at_face_eV": 0.7, "filled_surface_states_above_valence_top_eV": 0.23, "empty_surface_states_below_conduction_bottom_eV": 0.1, "tensile_surface_stress_averaged_over_directions_N_per_m": 0.6, "outer_atoms_move_out_from_slab_middle_A": {"Se": 0.1}}, "structure": {"cell": {"a": 9.775, "b": 4.915, "c": 9.314, "beta": 117.87}, "sites": [["Ba", "4e", 0, 0.1279, 0.25], ["Se", "8f", 0.1567, 0.3711, 0.0271]], "relaxed_in": "r²SCAN+rVV10", "starting_structure": "a measured one from the Crystallography Open Database", "slab": {"atoms": 36, "thickness_A": 20.9, "surface_cell": {"a": 5.47, "b": 10.53, "gamma": 80.8}}}, "ground_state": {"method": "r²SCAN+rVV10", "program": "dft", "energy_above_hull_meV_per_atom": 11, "magnetic_order": "none"}, "notes_on_the_results": {"notes": ["The final run leaves forces of up to 0.50 eV/Å, so the slab isn't fully relaxed.", "The remaining notes are on the crystal's structure and ground state.", "At its size, the gap in r²SCAN+rVV10 is typically 20 to 40% too narrow, by our tests, and can be under half the real one."]}, "run_times": {"this_property": ["The learned potential PET-OMat, first guess at the structure, which DFT may not use (6 atoms): 8 s on 4 vCPUs (AMD EPYC).", "The learned potential PET-OMat, screening and relaxations of candidate slabs, 3 runs (at most 128 atoms): from 78 s (1 face) to 4.3 min (15 faces) on 16 vCPUs (AMD EPYC), summing to 7.0 min.", "r²SCAN+rVV10 relaxation in a fixed cell, 6 runs (cell with vacuum): from 21 s (18 atoms, 8 k-points, 5 steps) to 47 s (30 atoms, 15 k-points, 8 steps) on 16 vCPUs (AMD EPYC), summing to 2.9 min.", "r²SCAN+rVV10 single point, 7 runs (cell with vacuum): from 13 s (24 atoms, 6 k-points) to 33 s (30 atoms, 24 k-points) on 16 vCPUs (AMD EPYC), summing to 2.4 min.", "r²SCAN+rVV10 single point, 5 runs: from 11 s (6 atoms, 56 k-points) to 34 s (24 atoms, 6 k-points, cell with vacuum) on 4 vCPUs (AMD EPYC), summing to 1.8 min.", "r²SCAN+rVV10 single point with band energies, 3 runs (cell with vacuum): from 43 s (36 atoms, 15 k-points, bands at 18 k-points) to 65 s (30 atoms, 24 k-points, bands at 29 k-points) on 16 vCPUs (AMD EPYC), summing to 2.7 min.", "r²SCAN+rVV10 single point with band energies, 2 runs (6 atoms, bands at 1 k-point): 8 s (50 k-points) and 9 s (81 k-points) on 4 vCPUs (AMD EPYC).", "HSE06 single point with band energies (6 atoms, 81 k-points, bands at 7 k-points): 13 s on 16 vCPUs (AMD EPYC 9R45).", "HSE06 single point, 3 runs (cell with vacuum): from 62 s (18 atoms, 8 k-points) to 85 s (24 atoms, 6 k-points) on 16 vCPUs (AMD EPYC), summing to 3.5 min.", "Together these used 5.1 vCPU-hours.", "These runs were for 3 cuts of its faces together."]}}